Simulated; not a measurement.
{"series": "on several surfaces: first TiCl₄ binds at X–H and loses Cl as HCl; and in this step H₂O replaces the grafted group's Cl with OH, releasing HCl", "what_changes": "the surface", "about": "These values are gathered from the members' own records, and the series may have further members that aren't given here. A pair of members is compared in the methods that have both. The methods disagree on it if two put it in opposite orders, each by more than any stated margin, and it's otherwise too close to tell if one is within that margin. Signs are counted likewise. A percentage is null where the mean size is within the margin. Agreement between methods doesn't show that they're right.", "quantities": [{"quantity": "the barrier from the lowest earlier minimum on the surface to the saddle, in eV"}, {"quantity": "the largest rise on the whole way from the reactants to the products, any desorption included, in eV"}, {"quantity": "the saddle's energy from the gas, in eV"}, {"quantity": "the adsorption energy, in eV", "methods_and_checks": ["Plane-wave PAW DFT on slabs in VASP 6.6.1, with no zero-point terms. A learned potential proposed the structures, r²SCAN+rVV10 converged them, and any other method is a single point on those. This sort of step missed our check against measurements. Against 4 measured apparent activation energies, of silanes with silica's OH and of water with Al–CH₃, with zero-point terms added, r²SCAN+rVV10 was off by 0.27 eV on average (31% of their mean size), and too low in 2. On the same structures the error was 0.26 eV (30%) in HSE06-D3(BJ), 0.28 eV (33%) in rev-vdW-DF2, 0.48 eV (56%) in RPBE. Of 5 differences over 0.3 eV between those cases, r²SCAN+rVV10 had the right sign in 3, and was off by 0.45 eV (55%) on average. One reference was measured in supercritical CO₂, and one is our slope through two measured rates. No barrier of a metal precursor, or on a nitride, was checked. As a rough test of energies, one molecule's ligand exchanges in r²SCAN+rVV10 released this share of a whole cycle's measured heat, which includes the film's condensation: 72% for Al₂O₃. These checks, and any counts of repeated searches, are from calculations in our DFT code, another code. On our DFT code's structures for 81 cases, VASP's barriers and energies differed from that code's by a mean 0.016 eV in r²SCAN+rVV10 (1.4% of their mean size), by 0.009 eV or less in HSE06-D3(BJ) and RPBE (under 1%), and by 0.031 eV in rev-vdW-DF2 (3%). In the 38 quickest of 64 cases that were repeated whole, r²SCAN+rVV10's values differed by a median 0.013 eV (1%). But three of those searches ended with another path or site, and had values up to fourfold, or 1.5 eV, apart. RPBE has no dispersion term, so can put a state that dispersion binds, as it does a large adsorbed molecule, far too high. The methods' agreement is therefore also counted without it."], "members": [{"member": "amorphous HfO₂ with 6.7 OH per nm²", "note": "Its own record lists a doubt. It lies at whichever site of one amorphous patch its own search chose, so a difference from another member can be that of their sites.", "r²SCAN+rVV10": -0.93, "HSE06-D3(BJ)": -0.83, "rev-vdW-DF2": -0.79, "RPBE": -0.3}, {"member": "amorphous Ta₂O₅ with 4.7 OH per nm²", "note": "Its own record lists a doubt. It lies at whichever site of one amorphous patch its own search chose, so a difference from another member can be that of their sites.", "r²SCAN+rVV10": -0.95, "HSE06-D3(BJ)": -0.88, "rev-vdW-DF2": -0.82, "RPBE": -0.37}, {"member": "hydroxylated monoclinic HfO₂(-111), with 2.3 terminal OH and 2.3 bridging OH per nm²", "note": "Its own record lists a doubt. Its largest rise ends at a product far above its lowest.", "r²SCAN+rVV10": -1.52, "HSE06-D3(BJ)": -1.42, "rev-vdW-DF2": -1.32, "RPBE": -0.79}, {"member": "hydroxylated monoclinic HfO₂(001), with 7.6 bridging OH per nm²", "r²SCAN+rVV10": -1.38, "HSE06-D3(BJ)": -1.25, "rev-vdW-DF2": -1.19, "RPBE": -0.51}, {"member": "hydroxylated monoclinic ZrO₂(-111), with 4.5 bridging OH per nm²", "note": "Its own record lists a doubt. In its adsorbed state a bond of the surface's own has already changed.", "r²SCAN+rVV10": -1.32, "HSE06-D3(BJ)": -1.31, "rev-vdW-DF2": -1.2, "RPBE": -0.79}, {"member": "hydroxylated monoclinic ZrO₂(001), with 7.5 bridging OH per nm²", "note": "Its own record lists a doubt.", "r²SCAN+rVV10": -1.31, "HSE06-D3(BJ)": -1.21, "rev-vdW-DF2": -1.14, "RPBE": -0.49}, {"member": "hydroxylated α-Al₂O₃(0001), with 15.3 bridging OH per nm²", "r²SCAN+rVV10": -0.8, "HSE06-D3(BJ)": -0.75, "rev-vdW-DF2": -0.75, "RPBE": -0.34}], "agreement": {"margin": 0.03, "all methods but RPBE": {"on_each_member's_sign": {"agree": 7, "disagree": 0}, "on_each_pair's_order": {"agree": 18, "disagree": 1, "too_close_to_tell": 2}}, "all methods": {"on_each_member's_sign": {"agree": 7, "disagree": 0}, "on_each_pair's_order": {"agree": 14, "disagree": 2, "too_close_to_tell": 5}}, "HSE06-D3(BJ) against r²SCAN+rVV10": {"on_each_member's_sign": {"agree": 7, "disagree": 0}, "on_each_pair's_order": {"agree": 18, "disagree": 1, "too_close_to_tell": 2}, "mean_difference": 0.08, "mean_absolute_difference_as_percent_of_the_mean_size": 6.8, "mean_absolute_difference_in_changes_between_members_as_percent_of_their_mean_size": 14.3}, "rev-vdW-DF2 against r²SCAN+rVV10": {"on_each_member's_sign": {"agree": 7, "disagree": 0}, "on_each_pair's_order": {"agree": 18, "disagree": 0, "too_close_to_tell": 3}, "mean_difference": 0.143, "mean_absolute_difference_as_percent_of_the_mean_size": 12.2, "mean_absolute_difference_in_changes_between_members_as_percent_of_their_mean_size": 18.4}, "RPBE against r²SCAN+rVV10": {"on_each_member's_sign": {"agree": 7, "disagree": 0}, "on_each_pair's_order": {"agree": 14, "disagree": 2, "too_close_to_tell": 5}, "mean_difference": 0.66, "mean_absolute_difference_as_percent_of_the_mean_size": 56.3, "mean_absolute_difference_in_changes_between_members_as_percent_of_their_mean_size": 57.1}}}, {"quantity": "the reaction energy, in eV", "methods_and_checks": ["Plane-wave PAW DFT on slabs in VASP 6.6.1, with no zero-point terms. A learned potential proposed the structures, r²SCAN+rVV10 converged them, and any other method is a single point on those. This sort of step missed our check against measurements. Against 4 measured apparent activation energies, of silanes with silica's OH and of water with Al–CH₃, with zero-point terms added, r²SCAN+rVV10 was off by 0.27 eV on average (31% of their mean size), and too low in 2. On the same structures the error was 0.26 eV (30%) in HSE06-D3(BJ), 0.28 eV (33%) in rev-vdW-DF2, 0.48 eV (56%) in RPBE. Of 5 differences over 0.3 eV between those cases, r²SCAN+rVV10 had the right sign in 3, and was off by 0.45 eV (55%) on average. One reference was measured in supercritical CO₂, and one is our slope through two measured rates. No barrier of a metal precursor, or on a nitride, was checked. As a rough test of energies, one molecule's ligand exchanges in r²SCAN+rVV10 released this share of a whole cycle's measured heat, which includes the film's condensation: 72% for Al₂O₃. These checks, and any counts of repeated searches, are from calculations in our DFT code, another code. On our DFT code's structures for 81 cases, VASP's barriers and energies differed from that code's by a mean 0.016 eV in r²SCAN+rVV10 (1.4% of their mean size), by 0.009 eV or less in HSE06-D3(BJ) and RPBE (under 1%), and by 0.031 eV in rev-vdW-DF2 (3%). In the 38 quickest of 64 cases that were repeated whole, r²SCAN+rVV10's values differed by a median 0.013 eV (1%). But three of those searches ended with another path or site, and had values up to fourfold, or 1.5 eV, apart. RPBE has no dispersion term, so can put a state that dispersion binds, as it does a large adsorbed molecule, far too high. The methods' agreement is therefore also counted without it."], "members": [{"member": "amorphous HfO₂ with 6.7 OH per nm²", "note": "Its own record lists a doubt. It lies at whichever site of one amorphous patch its own search chose, so a difference from another member can be that of their sites.", "r²SCAN+rVV10": -0.04, "HSE06-D3(BJ)": 0.07, "rev-vdW-DF2": -0.02, "RPBE": 0.03}, {"member": "amorphous Ta₂O₅ with 4.7 OH per nm²", "note": "Its own record lists a doubt. It lies at whichever site of one amorphous patch its own search chose, so a difference from another member can be that of their sites.", "r²SCAN+rVV10": 0.0, "HSE06-D3(BJ)": 0.09, "rev-vdW-DF2": 0.03, "RPBE": 0.05}, {"member": "hydroxylated monoclinic HfO₂(-111), with 2.3 terminal OH and 2.3 bridging OH per nm²", "note": "Its own record lists a doubt. Its largest rise ends at a product far above its lowest.", "r²SCAN+rVV10": -0.3, "HSE06-D3(BJ)": -0.2, "rev-vdW-DF2": -0.24, "RPBE": -0.24}, {"member": "hydroxylated monoclinic HfO₂(001), with 7.6 bridging OH per nm²", "r²SCAN+rVV10": -0.13, "HSE06-D3(BJ)": -0.03, "rev-vdW-DF2": -0.07, "RPBE": -0.1}, {"member": "hydroxylated monoclinic ZrO₂(-111), with 4.5 bridging OH per nm²", "note": "Its own record lists a doubt.", "r²SCAN+rVV10": -0.09, "HSE06-D3(BJ)": 0.0, "rev-vdW-DF2": -0.06, "RPBE": -0.08}, {"member": "hydroxylated monoclinic ZrO₂(001), with 7.5 bridging OH per nm²", "note": "Its own record lists a doubt.", "r²SCAN+rVV10": -0.07, "HSE06-D3(BJ)": 0.02, "rev-vdW-DF2": -0.03, "RPBE": -0.03}, {"member": "hydroxylated α-Al₂O₃(0001), with 15.3 bridging OH per nm²", "r²SCAN+rVV10": 0.22, "HSE06-D3(BJ)": 0.29, "rev-vdW-DF2": 0.23, "RPBE": 0.15}], "agreement": {"margin": 0.03, "all methods but RPBE": {"on_each_member's_sign": {"agree": 2, "disagree": 1, "too_close_to_tell": 4}, "on_each_pair's_order": {"agree": 17, "disagree": 0, "too_close_to_tell": 4}}, "all methods": {"on_each_member's_sign": {"agree": 2, "disagree": 1, "too_close_to_tell": 4}, "on_each_pair's_order": {"agree": 17, "disagree": 0, "too_close_to_tell": 4}}, "HSE06-D3(BJ) against r²SCAN+rVV10": {"on_each_member's_sign": {"agree": 2, "disagree": 1, "too_close_to_tell": 4}, "on_each_pair's_order": {"agree": 17, "disagree": 0, "too_close_to_tell": 4}, "mean_difference": 0.0929, "mean_absolute_difference_as_percent_of_the_mean_size": 76.5, "mean_absolute_difference_in_changes_between_members_as_percent_of_their_mean_size": 8.0}, "rev-vdW-DF2 against r²SCAN+rVV10": {"on_each_member's_sign": {"agree": 4, "disagree": 0, "too_close_to_tell": 3}, "on_each_pair's_order": {"agree": 18, "disagree": 0, "too_close_to_tell": 3}, "mean_difference": 0.0357, "mean_absolute_difference_as_percent_of_the_mean_size": 29.4, "mean_absolute_difference_in_changes_between_members_as_percent_of_their_mean_size": 12.8}, "RPBE against r²SCAN+rVV10": {"on_each_member's_sign": {"agree": 4, "disagree": 0, "too_close_to_tell": 3}, "on_each_pair's_order": {"agree": 17, "disagree": 0, "too_close_to_tell": 4}, "mean_difference": 0.0271, "mean_absolute_difference_as_percent_of_the_mean_size": 38.8, "mean_absolute_difference_in_changes_between_members_as_percent_of_their_mean_size": 28.9}}}]}